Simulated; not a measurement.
{"step": "SiClN(CH3)2* → N(CH3)2* + SiCl*", "face": "Mo₃Si(110)", "about": "Part of a network of reactions for the thermal atomic layer deposition of Mo3Si on itself. The slab was cut from the crystal at rev-vdW-DF2's lattice (a = 4.891 Å), and is 6.7 Å thick, with its lowest 44% of atoms held and Si outermost. In rev-vdW-DF2 it had the lowest surface energy of 15 endings of 5 low-index faces that aren't polar, each in its smallest cell, at chemical potentials midway between those of the film's equilibria with its two neighbouring solids. In rev-vdW-DF2's tests of this slab with Cl, CO and an adatom, a finer k-mesh than the energies' moved an energy of adsorption by up to 0.008 eV (0.5%), a wider cell (where the site was the same) by 0.005 eV (0.3%), and more held layers by 0.05 eV (3.1%), where the percentages are of those energies' mean size.", "method": "Plane-wave PAW DFT in our DFT code. rev-vdW-DF2 made the structures and vibrations, from starts that learned potentials proposed, and r²SCAN+rVV10, optB88-vdW and RPBE are single points on those structures. optB88-vdW is close kin to rev-vdW-DF2, so their agreement shows little, and RPBE has no dispersion, so it binds large fragments too weakly. A star marks what is adsorbed. Each fragment is alone in its cell on a clean face, where a film that grows is crowded and rough. Energies are electronic, with no zero-point energy unless they say so. The slab is Mo48Si24, with its lowest 32 atoms held, in a cell of 1.35 nm² by 22.5 Å, with a dipole correction. Its k-mesh is 2×2 shifted for structures and 3×3 shifted for energies, which are extrapolated from a Gaussian smearing of 0.2 eV. Each energy had a search for lower electronic states. rev-vdW-DF2's also tested for a magnet, and the other methods have spin only where it found one. Wavenumbers are with the slab held still, so by the reduced mass the stretch of a bond to one of its atoms is too low, by up to about half where that atom is much the lighter. Reactants and products are each at their lowest found, and apart, from runs that aren't among those timed here. Atoms count as bonded within 1.22 times the sum of their covalent radii plus 0.1 Å, and hollows of different stacking aren't told apart.", "search": "The learned potential PET-MAD began 18 scans and 40 guesses with the bonds half made, and refined the lowest, which it also tried at 24 other places. Another learned potential climbed from 32 copies of the lowest tops. DFT tried 2 of the lowest paths, and a lower one may exist. Moves between sites and conformers are taken to be faster than the step. One calculator jumped between all these structures, which is the likely cause of any warning on its trajectory's energy.", "known_errors": ["Against 15 barriers of small molecules on Ru, Rh, Ir and NiAl, derived from measurements (three are those of functionals that match molecular beams, one of them RPBE), the mean absolute error was 0.41 eV (46% of the mean size) in rev-vdW-DF2, 0.50 (55%) in r²SCAN+rVV10, 0.35 (39%) in optB88-vdW and 0.16 (18%) in RPBE. On average rev-vdW-DF2 put the 7 from the gas 0.56 eV (77%) too low, the 5 splittings on the surface 0.29 eV (31%) too low and the 3 recombinations 0.28 eV (22%) too high. In rev-vdW-DF2, 29 differences between them of over 0.2 eV (0.87 on average) were 58% off, and 86% had the right sign. So rev-vdW-DF2 missed our pass mark (0.2 eV and 25%, with differences under 50% off and 85% right in sign). RPBE met it. Trends between faces are barely tested. No measured case had a halogen, a precursor or a large ligand, or was on Mo or a silicide.", "A random 162 steps were searched again on PET-MAD alone, about three times as hard and from another seed. In rev-vdW-DF2 its top was over 0.1 eV lower (about 14% of a typical barrier) in 24, and that much higher in 11. Only 10 of the lower ones were converged saddles that lead to the products, and those were at most 0.5 eV lower.", "As a test of the program alone, VASP made r²SCAN+rVV10 single points on the same structures for 1099 steps of smaller fragments without spin. Its barriers differed from our DFT code's by a mean 0.004 eV (0.6% of their mean size), and by at most 0.03."], "outcome": "The top is a saddle that was converged on DFT's forces, with a negative curvature along its mode. DFT relaxations from its two sides gave the structures before and after it. Those could stop at 0.05 eV/Å, so either may be a shelf and no true minimum.", "top_above_the_reactants_eV": {"rev-vdW-DF2": 0.71, "r²SCAN+rVV10": 0.69, "optB88-vdW": 0.73, "RPBE": 0.62, "range": "0.11 eV, 16% of their mean size (0.04 eV without RPBE)"}, "reaction_energy_eV": {"rev-vdW-DF2": 0.33, "r²SCAN+rVV10": 0.33, "optB88-vdW": 0.38, "RPBE": 0.25, "range": "0.13 eV, 40% of their mean size (0.05 eV without RPBE)", "signs": "agree"}, "rates": {"about": "By transition-state theory, at kT/h over the highest in free energy of the top and the two sides, with no tunnelling, diffusion or count of equivalent paths. Where two fragments meet, a constant is per site, and is to be multiplied by both coverages. The adsorbate's atoms vibrate harmonically on a rigid slab, with imaginary modes and those under 50 cm⁻¹ raised to that, which understates the entropy of what is loosely bound.", "°C": [200, 300, 400], "forward": {"rev-vdW-DF2_zero_point_change_to_the_top_eV": -0.04, "rev-vdW-DF2_prefactor_over_the_top_at_300_°C_per_s": "7.9e+12", "log10_rate_constant_per_s": {"rev-vdW-DF2": [5.7, 7.0, 7.9], "r²SCAN+rVV10": [5.9, 7.1, 8.0], "optB88-vdW": [5.4, 6.8, 7.7], "RPBE": [6.6, 7.7, 8.5], "range": [1.2, 0.9, 0.8], "range_without_RPBE": [0.5, 0.3, 0.3]}}, "backward": {"rev-vdW-DF2_zero_point_change_to_the_top_eV": 0.0, "rev-vdW-DF2_prefactor_over_the_top_at_300_°C_per_s": "2.5e+12", "log10_rate_constant_per_s": {"rev-vdW-DF2": [8.4, 9.1, 9.6], "r²SCAN+rVV10": [8.6, 9.3, 9.7], "optB88-vdW": [8.7, 9.3, 9.8], "RPBE": [8.5, 9.2, 9.6], "range": [0.3, 0.2, 0.2], "range_without_RPBE": [0.3, 0.2, 0.2]}}}, "in_rev-vdW-DF2": {"apart": {"SiClN(CH3)2*": "N to 1 Mo; Si to 2 Mo and 1 Si", "N(CH3)2*": "N to 1 Mo and 1 Si", "SiCl*": "Si to 2 Mo and 2 Si"}, "along_the_path": {"before": {"eV_against_the_top_on_the_structures_mesh": -0.66, "parting_N5–Si10_Å": 1.94, "bonded": "N to 1 Si; Si to 2 Mo and 2 Si"}, "top": {"eV_against_the_top_on_the_structures_mesh": 0.0, "parting_N5–Si10_Å": 3.1, "bonded": "N to 1 Si; Si to 2 Mo and 2 Si"}, "after": {"eV_against_the_top_on_the_structures_mesh": -0.19, "parting_N5–Si10_Å": 3.3, "bonded": "N to 1 Mo and 1 Si; Si to 2 Mo and 2 Si"}}, "at_the_top": {"bonds_to_the_slab_Å": {"N5–Si(s)": [1.78], "Si10–Si(s)": [2.37, 2.59], "Si10–Mo(s)": [2.47, 2.52]}, "own_bonds_Å": {"C1–N5": 1.46, "N5–C6": 1.47, "Si10–Cl11": 2.08}, "bader_charge_e": -0.93, "bader_charges_e": {"C1": 0.32, "N5": -1.39, "C6": 0.32, "Si10": 0.48, "Cl11": -0.73}, "work_function_eV": {"clean": 4.7, "with_it": 4.57}, "d_band_centre_of_the_bonded_atoms_when_clean_eV": -0.28, "largest_move_of_a_slab_atom_Å": 0.16, "wavenumbers_cm-1": "57i 59 68 118 148 159 189 221 244 247 274 291 318 512 554 931 1033 1067 1111 1127 1228 1381 1402 1411 1427 1429 1455 2875 2900 2923 2945 2992 3026", "structure_Å": "C1 0.00 0.00 2.33; H2 -1.07 0.21 2.52; H3 0.07 -0.88 1.68; H4 0.48 -0.24 3.30; N5 0.67 1.15 1.73; C6 0.66 2.29 2.65; H7 1.22 3.13 2.24; H8 1.12 2.00 3.62; H9 -0.38 2.60 2.85; Si10 3.71 1.58 1.34; Cl11 3.91 1.51 3.41; Si(s) 1.50 0.95 0.16; Mo(s) 3.87 0.03 -0.57; Mo(s) 3.06 3.13 -0.54; Si(s) 5.52 2.31 0.00"}}, "run_times": ["a search for a fragment's poses with the learned potential PET-MAD (83 atoms): 616 s on 16 vCPUs (AMD EPYC).", "a search for a step's saddles with the learned potential PET-MAD (83 atoms): 592 s on 16 vCPUs (AMD EPYC).", "rev-vdW-DF2 search for a saddle and its ends in our DFT code, with the learned potential PET-MAD choosing the steps, 2 runs (83 atoms): 483 to 684 s each on 16 vCPUs (AMD EPYC).", "rev-vdW-DF2 relaxation of a slab in our DFT code (72 atoms): 31 s on 16 vCPUs (AMD EPYC).", "rev-vdW-DF2 single point on a slab in our DFT code, with a search for lower electronic states, 3 runs (72 to 83 atoms): 19 to 342 s each on 16 vCPUs (AMD EPYC).", "r²SCAN+rVV10 single point on a slab in our DFT code, with a search for lower electronic states, 2 runs (72 to 83 atoms): 95 to 184 s each on 16 vCPUs (AMD EPYC).", "optB88-vdW single point on a slab in our DFT code, with a search for lower electronic states, 2 runs (72 to 83 atoms): 30 to 67 s each on 16 vCPUs (AMD EPYC).", "RPBE single point on a slab in our DFT code, with a search for lower electronic states, 2 runs (72 to 83 atoms): 39 to 42 s each on 16 vCPUs (AMD EPYC).", "searches for saddles and their ends with a learned potential, and not DFT (83 atoms): 43 s on one shared H100.", "rev-vdW-DF2 force constants of an adsorbate by finite differences in our DFT code, 2 runs (83 atoms): 413 to 584 s each on 16 vCPUs (AMD EPYC)."]}